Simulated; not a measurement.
{"formula": "BaAu2SiS4", "space_group": "I222", "property": "Bader charges", "method": {"name": "r²SCAN+rVV10, with Bader's analysis of the density", "program": "our DFT code", "known_error": "In our tests on over 100 crystals, our DFT code's and VASP's mean charges of an element differed by 0.01 e in the median, and by about 0.3 e at most, in perchlorates, where our DFT code's match a calculation with all the electrons."}, "notes": ["A Bader charge is not an oxidation state: in a salt it's usually smaller, and in an alloy it also counts how the atoms share the space.", "Our own script averages the atoms' charges, and gives any maximum of the density on a bond between two like atoms of a non-metal or metalloid to those atoms.", "The values leave out spin–orbit coupling.", "The remaining notes are on the crystal's structure and ground state.", "The gap in r²SCAN+rVV10 is typically 20 to 30% too narrow, by our tests."], "values": {"mean_charges_e": {"Ba": 1.56, "Au": 0.09, "Si": 2.65, "S": -1.1}, "mean_basin_volumes_Å3": {"Ba": 27.6, "Au": 25.5, "Si": 5.9, "S": 26.8}}, "structure": {"cell": {"a": 6.27, "b": 7.654, "c": 7.998}, "sites": [["Ba", "2a", 0, 0, 0], ["Au", "4j", 0, 0.5, 0.1807], ["Si", "2c", 0, 0, 0.5], ["S", "8k", 0.1894, 0.1667, 0.6567]], "relaxed_in": "r²SCAN+rVV10", "starting_structure": "a calculated one, made by putting other elements into a structure from the Materials Project or the Crystallography Open Database and relaxing it with the learned potential PET-OMat"}, "ground_state": {"method": "r²SCAN+rVV10", "program": "our DFT code", "energy_above_hull_meV_per_atom": 29, "magnetic_order": "none"}, "run_times": {"this_property": ["Our DFT code, r²SCAN+rVV10 single point with Bader charges (8 atoms, 6×6×6 k-mesh): 23 s on 4 vCPUs (AMD EPYC)."]}}